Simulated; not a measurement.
{"formula": "CuPuBr6", "space_group": "C2/m", "property": "a calculation that gave no result", "of": {"calculation": "a fit to the energies of spin orders", "settings": {"transition": "Curie"}}, "method": {"name": "a fit to the energies of spin orders, for the crystal as relaxed in r²SCAN+U+rVV10 (U = 3 eV on Cu)", "program": "The DFT code for the ground state"}, "notes": ["The remaining notes are on the crystal's structure and ground state.", "A partly filled 5f shell has several states in r²SCAN, and a calculation can end in one that is up to 0.1 eV per atom above the lowest, with another gap and another ranking of the magnetic orders.", "r²SCAN puts the filled 5f levels of plutonium too high and the empty ones too low, so the real gap may be much wider than r²SCAN's, as it was by 1.5 to 2 eV in our tests of three dioxides.", "With spin–orbit coupling a gap in r²SCAN+U+rVV10 is usually too narrow, so it needn't be nearer the real one than the gap without.", "r²SCAN+U+rVV10 can choose the wrong magnetic order, or give one to a crystal that really has none."], "caution": "The crystal's structure or ground state is in some doubt; see the notes after the results.", "structure": {"cell": {"a": 6.847, "b": 11.164, "c": 6.84, "beta": 111.47}, "sites": [["Cu", "2a", 0, 0, 0], ["Pu", "2d", 0, 0.5, 0.5], ["Br", "4i", 0.2673, 0, 0.7419], ["Br", "8j", 0.2145, 0.1596, 0.225]], "relaxed_in": "r²SCAN+U+rVV10 (U = 3 eV on Cu)", "starting_structure": "a calculated one from the Alexandria database"}, "ground_state": {"method": "r²SCAN+U+rVV10", "program": "dft", "energy_above_hull_meV_per_atom": 43, "magnetic_order": "ferrimagnetic"}, "notes_on_the_results": {"notes": ["The calculation in r²SCAN+U+rVV10 (U = 3 eV on Cu) gave no ordering temperature. The couplings were to be fitted to the energies of collinear orders. 15 runs were made, in cells of up to 32 atoms, of which 8 are left out, for moments that changed their sizes or directions. The k-meshes have 24 to 84 points. That leaves too few to fix the couplings, so there are no values. Spins that turn over or change size with their order don't follow a Heisenberg model.", "The remaining notes are on the crystal's structure and ground state.", "The ground state's moments on plutonium are the spins alone, without the orbital moments that spin–orbit coupling brings. The real moments on plutonium, and their order, may be quite different, or they may vanish."]}, "run_times": {"this_calculation": ["r²SCAN+U+rVV10 single point, 2 runs (8 atoms, 84 k-points, spin-polarised): 2.7 to 2.8 min each on 4 vCPUs (Intel Xeon).", "r²SCAN+U+rVV10 single point, 13 runs (spin-polarised): from 65 s (16 atoms, 48 k-points) to 5.3 min (32 atoms, 24 k-points) on 16 vCPUs (Intel Xeon), summing to 28 min.", "Together these used 7.8 vCPU-hours."]}}